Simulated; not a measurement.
{"formula": "C10H20CuN2O6", "space_group": "P2_1/c", "property": "orbital make-up of the electronic states", "method": {"name": "r²SCAN+rVV10, with Löwdin's projections of the states", "program": "our DFT code", "known_error": "In our tests on 61 crystals, our DFT code and VASP agreed within 0.05 eV on a centre and 1 point on a share nine times in ten, but another choice of orbitals often changes a share by 10 to 60% of itself, and typically moves a centre by 0.1 eV, or by 0.3 for an early metal's d and 0.7 for a metal's p."}, "notes": ["Our DFT code projects the states on free atoms' orbitals, made orthogonal by Löwdin's method, and our own script averages over energy, so counts and shares are approximate.", "A shell's centre is the mean energy of the middle 80% of its filled states, over all its element's atoms, and its marks are the means around their 10% and 90% points. Its count includes its share of the bonds, so a formally empty shell has one too.", "What a shell has below the lowest energy that is counted, as in the 2s bands of N, O and F, is left out, so its count can be short.", "Energies are from the valence-band top, and states are counted down to −12 eV. A shell may have gaps between its marks, so its centre is a mean and needn't be a level. Weight in a distant band can pull a mark far out, and the centre too.", "The shares of the highest filled and the lowest empty state are means over any states that are degenerate with them. Those within 0.3 eV can differ, since a flatter band nearby can outweigh that state.", "The rest of the states lies in shells that aren't named, such as most elements' outer s, or in no orbital, as between the atoms. Most metals' empty p shells aren't projected on, so their neighbours' counts and shares take in part of that weight.", "The remaining notes are on the crystal's structure and ground state.", "r²SCAN binds monovalent Cu in oxides too weakly against divalent Cu and the metal, by about 0.1 eV for each Cu atom in our test against measurement. So it makes Cu₂O unstable against CuO and Cu, though the real one is stable.", "Without a U, the gap in r²SCAN+rVV10 of a compound with moments on an open d shell can be several times too narrow.", "r²SCAN+rVV10 can choose the wrong magnetic order, or give one to a crystal that really has none."], "caution": "The crystal's structure or ground state is in some doubt; see the notes after the results.", "structure": {"cell": {"a": 12.295, "b": 6.042, "c": 10.117, "beta": 113.13}, "sites": [["N", "4e", 0.0766, 0.2238, 0.596], ["H", "4e", 0.016, 0.1284, 0.615], ["H", "4e", 0.1116, 0.1363, 0.5356], ["H", "4e", 0.1849, 0.1539, 0.8142], ["H", "4e", 0.19, 0.7046, 0.4692], ["H", "4e", 0.2776, 0.6911, 0.7096], ["H", "4e", 0.3063, 0.1994, 0.6617], ["H", "4e", 0.3575, 0.1622, 0.3289], ["H", "4e", 0.4106, 0.7408, 0.5801], ["H", "4e", 0.427, 0.0501, 0.0742], ["H", "4e", 0.4828, 0.5909, 0.7416], ["Cu", "2a", 0, 0, 0], ["C", "4e", 0.1302, 0.0099, 0.2913], ["C", "4e", 0.1703, 0.214, 0.2353], ["C", "4e", 0.2876, 0.1641, 0.2209], ["C", "4e", 0.292, 0.5532, 0.6469], ["C", "4e", 0.4106, 0.5855, 0.6355], ["O", "4e", 0.0527, 0.6136, 0.7007], ["O", "4e", 0.1777, 0.5309, 0.9233], ["O", "4e", 0.1989, 0.5518, 0.5075]], "relaxed_in": "r²SCAN+rVV10", "starting_structure": "a measured one from the Crystallography Open Database"}, "values": {"filled_shells": {"N 2p": {"electrons_per_atom": 4.0, "centre_eV": -6.04, "lower_mark_eV": -8.7, "upper_mark_eV": -2.3}, "H 1s": {"electrons_per_atom": 0.6, "centre_eV": -5.82, "lower_mark_eV": -9.4, "upper_mark_eV": -2.9}, "Cu 3d": {"electrons_per_atom": 9.3, "centre_eV": -2.0, "lower_mark_eV": -4.3, "upper_mark_eV": -0.4}, "C 2p": {"electrons_per_atom": 2.6, "centre_eV": -5.64, "lower_mark_eV": -8.7, "upper_mark_eV": -2.9}, "O 2p": {"electrons_per_atom": 4.7, "centre_eV": -4.2, "lower_mark_eV": -8.3, "upper_mark_eV": -1.5}}, "shares_within_0.3_eV_of_the_valence_band_top_percent": {"Cu 3d": 47, "O 2p": 28, "N 2p": 15, "C 2p": 3, "H 1s": 2, "the rest": 6}, "shares_within_0.3_eV_of_the_conduction_band_bottom_percent": {"Cu 3d": 61, "O 2p": 15, "N 2p": 15, "C 2p": 2, "H 1s": 1, "the rest": 7}, "shares_of_the_highest_filled_state_percent": {"Cu 3d": 58, "O 2p": 30, "C 2p": 4, "N 2p": 3, "H 1s": 1, "the rest": 5}, "shares_of_the_lowest_empty_state_percent": {"Cu 3d": 61, "O 2p": 15, "N 2p": 15, "C 2p": 2, "H 1s": 1, "the rest": 7}, "other_spins_edge_below_the_valence_band_top_eV": 0.14, "other_spins_edge_above_the_conduction_band_bottom_eV": 2.35, "top_and_bottom_have_opposite_spins": false}, "ground_state": {"method": "r²SCAN+rVV10", "program": "our DFT code", "energy_above_hull_meV_per_atom": 124, "magnetic_order": "ferromagnetic", "kind_of_order_is_decided_in_this_method": false}, "notes_on_the_results": {"notes": ["The remaining notes are on the crystal's structure and ground state.", "Its volume ends 5% smaller than in the measured structure from which it began. The calculation leaves out thermal and zero-point expansion.", "The magnetic order is undecided, since the lowest states are too close to rank with confidence."]}, "run_times": {"this_property": ["Our DFT code, r²SCAN+rVV10 single point with density of states (78 atoms, 36 k-points, 270-point k-mesh for the density of states, spin-polarised): 8.6 min on 16 vCPUs (Intel Xeon)."]}}